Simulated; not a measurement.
{"formula": "AgFe(SeO3)2", "space_group": "Pna2_1", "property": "surface energy and band edges", "of": {"face": "(0 0 1)", "terminations": ["half a plane of O, with Se at 0.50 Å, O at 1.34 Å, O at 1.81 Å, Fe at 1.89 Å, AgO at 2.00 Å, O at 2.42 Å, Se at 3.29 Å, 2 O at 3.81 Å and Se at 4.35 Å beneath it as cut", "half a plane of O, with Se at 0.48 Å, O at 1.35 Å, AgO at 1.78 Å and FeO at 1.93 Å beneath it as cut"]}, "method": {"name": "r²SCAN+U (U = 2.5 eV on Fe) on a slab", "program": "dft"}, "notes": ["The cut leaves half of one plane on each side, and a face that ends in a whole plane can have very different values.", "The cut breaks 5.4 Ag–Se (2.86 to 3.01 Å) and 5.4 Fe–O (2.04 Å) bonds per nm², for the two new faces together.", "The slab's two sides differ, so its energy and stress are their means, and any pair of numbers is in the order of the terminations.", "With a U, the d or f electrons at a face may have several states, and no other was sought.", "The slab is bare and stoichiometric. A learned potential (PET-OMat) chose its cut.", "The remaining notes are on the crystal's structure and ground state.", "In our tests on oxides, the gap in r²SCAN with a U missed measured ones by 0.5 eV on average, and was about as often too wide as too narrow.", "r²SCAN+U can choose the wrong magnetic order, or give one to a crystal that really has none."], "caution": "Some of these results are doubtful; see the notes after them.", "structure": {"cell": {"a": 13.939, "b": 5.279, "c": 7.684}, "sites": [["Ag", "4a", 0.1202, 0.1247, 0], ["Fe", "4a", 0.1263, 0.7949, 0.4857], ["Se", "4a", 0.0276, 0.3071, 0.6689], ["Se", "4a", 0.2218, 0.2763, 0.3058], ["O", "4a", 0.0109, 0.5821, 0.5554], ["O", "4a", 0.037, 0.0953, 0.5004], ["O", "4a", 0.0869, 0.7585, 0.2314], ["O", "4a", 0.164, 0.8396, 0.7403], ["O", "4a", 0.2145, 0.4895, 0.4752], ["O", "4a", 0.2396, 1.0012, 0.4145]], "relaxed_in": "r²SCAN+U (U = 2.5 eV on Fe)", "starting_structure": "a measured one from the Crystallography Open Database", "slab": {"atoms": 120, "thickness_A": 23.1, "surface_cell": {"a": 5.28, "b": 13.94, "gamma": 90.0}}}, "values": {"mean_surface_energy_J_per_m2": null, "ionisation_energy_eV": null, "electron_affinity_eV": null}, "ground_state": {"method": "r²SCAN+U", "program": "dft", "energy_above_hull_meV_per_atom": 0, "magnetic_order": "antiferromagnetic"}, "notes_on_the_results": {"notes": ["Those differ slightly, which adds to the error of any difference between the runs, and can by itself fail a check.", "As cut, the slab has an electric field inside, from a polar cut or from charge that passes between its sides, and it wasn't relaxed. Another termination of this face needn't have one. Such a field tilts a slab's levels, and makes its energy depend on its thickness. So its figures are unreliable, and none is given as a value."], "on_the_method": {"known_error": "None applies, since it gives no value."}}, "run_times": {"this_property": ["The learned potential PET-OMat, first guess at the structure, which DFT may not use (40 atoms): 8 s on 4 vCPUs (Intel Xeon).", "The learned potential PET-OMat, screening and relaxations of candidate slabs, 8 runs: from 8 s (at most 96 atoms) to 20 min (at most 194 atoms, 10 faces) on 16 vCPUs, summing to 44 min.", "r²SCAN+U single point, 21 runs (spin-polarised): from 22 s (40 atoms, 6 k-points, cell with vacuum) to 10 min (120 atoms, 8 k-points, cell with vacuum) on 16 vCPUs (AMD EPYC), summing to 59 min.", "r²SCAN+U single point, 2 runs (spin-polarised, cell with vacuum): 18 min (160 atoms, 33 k-points) and 23 min (120 atoms, 44 k-points) on 32 vCPUs.", "r²SCAN+U relaxation in a fixed cell, 6 runs (spin-polarised, cell with vacuum): from 1.8 min (40 atoms, 12 k-points, 8 steps) to 6.0 min (80 atoms, 15 k-points, 8 steps) on 16 vCPUs (AMD EPYC), summing to 25 min.", "r²SCAN+U single point with band energies, 3 runs (spin-polarised): from 23 s (40 atoms, 18 k-points, bands at 1 k-point) to 7.4 min (80 atoms, 24 k-points, bands at 29 k-points, cell with vacuum) on 16 vCPUs (AMD EPYC), summing to 13 min.", "HSE06 single point with band energies (40 atoms, 18 k-points, bands at 4 k-points, spin-polarised): 2.1 min on 32 vCPUs (AMD EPYC).", "HSE06 single point, 2 runs (40 atoms, spin-polarised, cell with vacuum): 2.7 min (6 k-points) and 6.7 min (12 k-points) on 16 vCPUs (AMD EPYC).", "r²SCAN+U single point, with its SCF unconverged, 3 runs (160 atoms, spin-polarised, cell with vacuum): from 79 min (4 k-points) to 10 h (33 k-points) on 32 vCPUs, summing to 15 h.", "r²SCAN+U single point (160 atoms, 4 k-points, spin-polarised, cell with vacuum): 2.9 h on 32 vCPUs (Intel Xeon).", "r²SCAN+U single point, out of memory (160 atoms, 33 k-points, spin-polarised, cell with vacuum): 62 s on 32 vCPUs (Intel Xeon).", "Together these used 639 vCPU-hours.", "These runs were for 9 cuts of its faces together."]}}